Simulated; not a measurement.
{"formula": "Mn5Co6Al", "space_group": "Cmmm", "property": "Bader charges", "method": {"name": "r²SCAN, with Bader's analysis of the density", "program": "our DFT code", "known_error": "In our tests on over 100 crystals, our DFT code's and VASP's mean charges of an element differed by 0.01 e in the median, and by about 0.3 e at most, in perchlorates, where our DFT code's match a calculation with all the electrons."}, "notes": ["Sites are numbered by element in the order of the structure's list, and are given only where an element's atoms differ by 0.05 e or more.", "A Bader charge is not an oxidation state: in a salt it's usually smaller, and in an alloy it also counts how the atoms share the space.", "Our own script averages the atoms' charges, and gives any maximum of the density on a bond between two like atoms of a non-metal or metalloid to those atoms.", "Electrons between the atoms, as in an electride, count as an atom's unless the density has a maximum there.", "The remaining notes are on the crystal's structure and ground state.", "r²SCAN puts the magnetic metals Cr, Fe and Co too low in energy beside many of their compounds, so one that has been made can seem unstable, most of all where that element is among its competing phases.", "r²SCAN can give a metal moments that are too large, or that the real one lacks, and can choose the wrong order."], "values": {"mean_charges_e": {"Mn": 0.46, "Co": -0.7, "Al": 1.9}, "charges_of_unlike_sites_e": {"Co1": -0.84, "Co2": -0.63}, "mean_basin_volumes_Å3": {"Mn": 10.5, "Co": 13.2, "Al": 5.5}}, "structure": {"cell": {"a": 4.005, "b": 12.028, "c": 5.683}, "sites": [["Mn", "2a", 0, 0, 0], ["Mn", "4i", 0, 0.3335, 0], ["Mn", "4j", 0, 0.3354, 0.5], ["Co", "4l", 0, 0.5, 0.244], ["Co", "8n", 0, 0.1682, 0.2484], ["Al", "2d", 0, 0, 0.5]], "relaxed_in": "r²SCAN", "starting_structure": "a calculated one from the Alexandria database"}, "ground_state": {"method": "r²SCAN", "program": "our DFT code", "energy_above_hull_meV_per_atom": 50, "magnetic_order": "ferromagnetic"}, "run_times": {"this_property": ["Our DFT code, r²SCAN single point with Bader charges (12 atoms, 576 k-points, spin-polarised): 58 s on 16 vCPUs (AMD EPYC)."]}}